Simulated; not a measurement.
{"material": "amorphous SiO₂/largely crystalline HfO₂ with an oxide layer of 50% Be and 50% Ra", "family": "dipole layers between amorphous silica and largely crystalline hafnia", "design": {"dopant": "Ra", "codopant": "Be", "share": 50}, "added_cations_1e14_per_cm2": {"Be": 3.63, "Ra": 3.63}, "method": "Learned potentials made this structure. NEP89 quenched the two films, and PET-MAD relaxed them, and then, with every mass set to 25 u, melted the middle of the stack at 5000 K, held it at 3200 K for 4.5 ps, cooled it to 1400 K in 9 ps and then to 100 K, and relaxed it. r²SCAN at 500 eV (PAW, Γ point, dipole correction) then relaxed it for up to 12 steps, towards 0.12 eV/Å. Atoms tagged 0 stayed where the potentials put them, and those tagged 2 moved as one body. The undoped stacks' and crystalline oxides' values were calculated beforehand in the DFT code, with the same PAW files. A threshold shift is the vacuum step of a blank, which is the same stack with a layer of HfO₂, less this stack's.", "check_against_measurements": "This method missed its check: for six elements, differences between mean shifts were 0.32 V off, where 0.25 was allowed and predicting no change gives 0.44. That supports a large change's direction, and not its size. The other quantities are unchecked. No measured shift was compared for Be. No measured shift was compared for Ra.", "limits": "There is no silicon channel, gate metal or fixed charge, and the layer was put at the interface by hand. The potentials have no explicit long-range electrostatics. PET-MAD's energies favour large dipoles more than r²SCAN's do, so it probably exaggerates differences between layers. The slab's free faces can set its gap. The melt's height is fixed by an assumed volume for each oxide, which the added thickness mostly repeats.", "note": "This is one small glass. Its step scatters from glass to glass by 0.6 to 1.2 V, depending on the layer, so only the mean of many is a prediction. A state's shares are as the DFT code divides it among the atoms, and another division would give other shares.", "zero_of_the_shifts": "The blank only adds HfO₂ to HfO₂, which should shift nothing, yet its vacuum step lies 0.26 ± 0.05 V from that of the stack with no layer, for an unknown cause. So the zero of these shifts is unsure by about that much, and those from the blank were mostly more negative than the measured ones.", "threshold_shift_of_all_cells_V": {"mean": -0.628, "standard_error": 0.077, "cells": 128, "mean_from_the_stack_with_no_layer": -0.363}, "r2SCAN": {"vacuum_step_hafnia_less_silica_eV": 0.419, "slab_gap_eV": 3.661, "highest_filled_state_shares": {"O": 0.89, "Si": 0.0, "Hf": 0.04, "Be": 0.0, "Ra": 0.06}, "lowest_empty_state_shares": {"O": 0.65, "Si": 0.33, "Hf": 0.0, "Be": 0.01, "Ra": 0.0}, "threshold_shift_V": -1.836, "largest_force_left_eV_per_angstrom": 0.111, "dopants": {"Be": {"effective_coordination_number": 3.23, "oxygen_bond_angstrom": 1.577, "share_of_its_oxygens_on_Si": 0.44, "share_of_its_oxygens_on_Hf": 0.56}, "Ra": {"effective_coordination_number": 5.91, "oxygen_bond_angstrom": 2.798, "share_of_its_oxygens_on_Si": 0.25, "share_of_its_oxygens_on_Hf": 0.75}}, "Si_O_Si_bridges": 44, "oxygens_on_one_Si": 8, "O_O_bonds": 0}, "structure_from_the_learned_potentials": {"cell_angstrom": [10.5, 10.5, 29.0], "elements": "O O O O O O Si O O O O O Si Si O O Si O O Si O O Si Si O O O Si O Si Si O O O O O Si O O O Si O O Si Si Si O Si Si Si Si Si O O Si Si O O O O O Si O O Si O O O O O O O Hf O Hf Hf O Hf Hf Hf O Hf O O O O O O O Hf Hf O Hf Hf O O O O Hf O O O Hf O O O O Hf O O O O O Hf O O O Hf Hf Hf O Hf O O O Hf Hf O O O O O O O O O O Hf Hf O O O Hf O Be Be Be O O O O Ra O O Ra O O Ra Be Ra", "tags": "1101110100001111010000111111010101100110101000101111100111111001100000012111212122221221212121112122112121121112211121111222212211221222212111221111111111111111", "positions_angstrom": [[6.23, 3.999, 10.974], [0.379, 4.808, 10.789], [5.738, 10.232, 6.382], [3.243, 6.0, 14.386], [2.199, 6.14, 11.923], [3.946, 10.138, 10.48], [6.43, 6.566, 7.611], [0.721, 5.211, 13.944], [1.25, 0.537, 7.496], [0.655, 1.933, 5.375], [3.642, 8.702, 6.821], [6.142, 5.999, 9.132], [2.132, 2.343, 13.576], [6.901, 5.413, 10.466], [10.053, 1.338, 9.098], [0.995, 9.411, 13.736], [0.728, 7.141, 8.012], [2.241, 1.739, 9.593], [9.621, 7.134, 5.465], [8.644, 1.46, 8.35], [10.139, 5.967, 7.769], [3.02, 0.403, 5.703], [2.311, 5.269, 13.302], [7.281, 0.352, 12.896], [4.753, 7.962, 11.614], [9.54, 2.521, 11.168], [6.812, 0.565, 14.4], [10.102, 3.899, 13.985], [0.461, 9.756, 5.27], [1.656, 10.064, 12.379], [0.999, 1.764, 8.532], [6.923, 6.642, 11.559], [2.16, 6.698, 7.359], [0.994, 7.167, 9.625], [4.852, 2.088, 10.038], [4.944, 6.432, 6.896], [1.363, 0.512, 5.879], [7.488, 2.251, 9.29], [2.3, 8.801, 11.516], [7.773, 0.113, 8.124], [3.724, 1.013, 9.657], [8.379, 9.39, 5.953], [2.763, 3.725, 12.936], [7.14, 9.61, 7.01], [4.124, 10.233, 6.76], [3.674, 7.267, 7.531], [2.535, 0.901, 12.902], [10.28, 2.947, 6.36], [9.472, 4.135, 11.213], [6.36, 8.18, 11.426], [0.816, 6.373, 11.042], [6.369, 2.428, 10.512], [9.112, 4.393, 12.781], [0.056, 8.493, 7.416], [9.87, 8.713, 5.963], [3.662, 8.514, 10.555], [6.738, 1.938, 17.847], [8.428, 4.907, 10.238], [9.283, 3.572, 15.286], [6.886, 9.244, 12.578], [8.605, 0.038, 10.564], [9.252, 5.818, 6.413], [8.962, 2.128, 6.898], [6.633, 1.467, 11.825], [9.575, 0.915, 11.475], [9.746, 4.379, 5.769], [3.961, 7.389, 9.127], [6.796, 8.162, 7.674], [7.65, 5.815, 6.818], [4.055, 0.388, 8.254], [0.745, 3.134, 7.676], [10.28, 7.162, 11.988], [5.251, 6.675, 22.2], [10.354, 9.845, 18.429], [1.714, 0.21, 18.437], [10.437, 7.56, 13.946], [5.25, 2.791, 23.673], [5.408, 0.324, 18.313], [3.5, 4.087, 23.303], [10.427, 2.868, 19.633], [1.751, 2.791, 23.676], [7.002, 9.338, 23.301], [0.001, 0.308, 21.915], [7.0, 2.837, 21.719], [0.267, 6.968, 18.057], [5.253, 8.043, 23.671], [5.25, 10.483, 23.725], [1.702, 1.601, 20.089], [3.499, 2.836, 21.718], [2.027, 3.025, 16.874], [3.501, 9.337, 23.301], [1.285, 7.589, 15.411], [6.998, 4.087, 23.303], [1.835, 5.778, 18.308], [5.25, 9.425, 19.874], [3.424, 8.697, 15.305], [3.501, 0.309, 21.911], [1.855, 9.342, 19.907], [8.749, 6.673, 22.201], [0.004, 8.088, 21.715], [3.455, 4.283, 17.798], [8.77, 1.655, 20.085], [0.001, 9.335, 23.302], [1.856, 10.369, 16.344], [3.502, 5.56, 21.914], [6.597, 7.08, 17.857], [5.191, 1.658, 20.012], [1.75, 6.673, 22.199], [8.799, 3.989, 19.07], [0.523, 2.58, 13.596], [1.619, 4.107, 19.512], [8.751, 8.042, 23.672], [8.75, 10.484, 23.73], [6.875, 8.191, 19.501], [3.263, 1.784, 18.057], [0.496, 2.031, 17.795], [0.002, 2.835, 21.721], [7.134, 2.891, 19.537], [0.093, 8.218, 19.573], [3.59, 3.033, 19.613], [1.829, 6.854, 20.092], [5.252, 1.424, 22.2], [3.502, 8.086, 21.716], [1.75, 5.233, 23.726], [5.25, 5.233, 23.728], [5.2, 5.616, 18.122], [1.751, 1.423, 22.203], [8.752, 2.792, 23.676], [3.522, 6.891, 17.978], [3.538, 9.651, 18.068], [8.747, 5.233, 23.729], [6.999, 5.559, 21.913], [7.081, 9.706, 18.12], [7.004, 8.088, 21.715], [1.75, 8.041, 23.67], [7.003, 0.311, 21.913], [1.752, 10.482, 23.728], [3.582, 8.257, 19.615], [10.5, 4.087, 23.305], [8.726, 7.426, 19.976], [6.645, 8.873, 10.03], [8.808, 7.711, 14.86], [8.753, 1.424, 22.204], [10.498, 5.559, 21.915], [3.498, 9.935, 16.42], [2.786, 7.284, 15.136], [7.654, 9.873, 9.711], [0.548, 0.275, 11.453], [4.892, 0.245, 16.352], [2.695, 2.436, 15.099], [6.111, 4.802, 16.621], [6.08, 8.44, 15.259], [5.235, 6.863, 20.037], [1.038, 4.686, 16.79], [5.516, 2.72, 15.207], [8.9, 0.638, 12.947], [5.422, 4.141, 19.515], [8.78, 5.615, 16.866], [1.804, 9.186, 15.289], [8.964, 0.679, 16.492]]}, "structure_after_r2SCAN": {"cell_angstrom": [10.5, 10.5, 29.0], "elements": "O O O O O O Si O O O O O Si Si O O Si O O Si O O Si Si O O O Si O Si Si O O O O O Si O O O Si O O Si Si Si O Si Si Si Si Si O O Si Si O O O O O Si O O Si O O O O O O O Hf O Hf Hf O Hf Hf Hf O Hf O O O O O O O Hf Hf O Hf Hf O O O O Hf O O O Hf O O O O Hf O O O O O Hf O O O Hf Hf Hf O Hf O O O Hf Hf O O O O O O O O O O Hf Hf O O O Hf O Be Be Be O O O O Ra O O Ra O O Ra Be Ra", "tags": "1101110100001111010000111111010101100110101000101111100111111001100000012111212122221221212121112122112121121112211121111222212211221222212111221111111111111111", "positions_angstrom": [[6.25, 3.963, 10.955], [0.398, 4.727, 10.682], [5.738, 10.232, 6.382], [3.29, 5.882, 14.293], [2.233, 6.02, 11.846], [3.972, 10.101, 10.463], [6.43, 6.566, 7.611], [0.776, 5.077, 13.858], [1.25, 0.537, 7.496], [0.655, 1.933, 5.375], [3.642, 8.702, 6.821], [6.142, 5.999, 9.132], [2.166, 2.241, 13.497], [6.925, 5.37, 10.446], [10.059, 1.32, 9.065], [1.059, 9.282, 13.686], [0.728, 7.141, 8.012], [2.246, 1.725, 9.582], [9.621, 7.134, 5.465], [8.644, 1.46, 8.35], [10.139, 5.967, 7.769], [3.02, 0.403, 5.703], [2.364, 5.139, 13.227], [7.307, 0.276, 12.899], [4.786, 7.913, 11.584], [9.544, 2.458, 11.117], [6.849, 0.441, 14.398], [10.144, 3.779, 13.904], [0.461, 9.756, 5.27], [1.671, 9.972, 12.34], [0.999, 1.764, 8.532], [6.965, 6.598, 11.525], [2.16, 6.698, 7.359], [1.005, 7.136, 9.608], [4.86, 2.05, 10.057], [4.944, 6.432, 6.896], [1.363, 0.512, 5.879], [7.482, 2.236, 9.277], [2.312, 8.728, 11.444], [7.773, 0.113, 8.124], [3.729, 0.987, 9.674], [8.379, 9.39, 5.953], [2.836, 3.603, 12.854], [7.14, 9.61, 7.01], [4.124, 10.233, 6.76], [3.674, 7.267, 7.531], [2.573, 0.805, 12.804], [10.28, 2.947, 6.36], [9.494, 4.075, 11.152], [6.391, 8.135, 11.408], [0.844, 6.281, 10.998], [6.38, 2.382, 10.532], [9.15, 4.334, 12.714], [0.056, 8.493, 7.416], [9.87, 8.713, 5.963], [3.693, 8.475, 10.543], [6.736, 1.677, 17.854], [8.441, 4.854, 10.176], [9.321, 3.423, 15.184], [6.932, 9.176, 12.551], [8.65, -0.004, 10.518], [9.252, 5.818, 6.413], [8.962, 2.128, 6.898], [6.662, 1.399, 11.816], [9.597, 0.858, 11.468], [9.746, 4.379, 5.769], [3.961, 7.389, 9.127], [6.796, 8.162, 7.674], [7.65, 5.815, 6.818], [4.055, 0.388, 8.254], [0.745, 3.134, 7.676], [10.298, 7.045, 11.937], [5.247, 6.403, 22.17], [10.353, 9.57, 18.405], [1.696, -0.056, 18.418], [10.49, 7.424, 13.913], [5.246, 2.519, 23.643], [5.413, 0.074, 18.31], [3.497, 3.815, 23.273], [10.421, 2.602, 19.6], [1.747, 2.52, 23.646], [6.998, 9.066, 23.271], [-0.003, 0.036, 21.885], [6.997, 2.565, 21.689], [0.293, 6.732, 18.011], [5.25, 7.771, 23.641], [5.247, 10.211, 23.695], [1.686, 1.326, 20.066], [3.495, 2.564, 21.688], [2.017, 2.753, 16.853], [3.497, 9.065, 23.271], [1.341, 7.431, 15.352], [6.995, 3.815, 23.273], [1.833, 5.518, 18.259], [5.24, 9.159, 19.851], [3.47, 8.532, 15.27], [3.497, 0.037, 21.882], [1.848, 9.072, 19.891], [8.745, 6.401, 22.171], [0.0, 7.816, 21.685], [3.462, 4.026, 17.77], [8.766, 1.394, 20.058], [-0.003, 9.063, 23.272], [1.884, 10.18, 16.308], [3.498, 5.288, 21.884], [6.565, 6.851, 17.835], [5.178, 1.395, 19.998], [1.747, 6.401, 22.169], [8.801, 3.736, 19.051], [0.564, 2.49, 13.426], [1.614, 3.834, 19.466], [8.748, 7.77, 23.642], [8.747, 10.212, 23.7], [6.87, 7.934, 19.466], [3.258, 1.536, 18.042], [0.486, 1.759, 17.774], [-0.002, 2.563, 21.691], [7.152, 2.649, 19.519], [0.091, 7.944, 19.54], [3.596, 2.777, 19.587], [1.829, 6.572, 20.06], [5.248, 1.152, 22.171], [3.498, 7.814, 21.686], [1.747, 4.961, 23.696], [5.247, 4.961, 23.698], [5.185, 5.365, 18.105], [1.747, 1.151, 22.173], [8.748, 2.52, 23.646], [3.51, 6.642, 17.939], [3.523, 9.396, 18.052], [8.743, 4.961, 23.699], [6.996, 5.287, 21.884], [7.08, 9.453, 18.094], [7.001, 7.816, 21.686], [1.747, 7.77, 23.64], [7.0, 0.039, 21.883], [1.748, 10.211, 23.699], [3.57, 7.995, 19.585], [10.496, 3.815, 23.275], [8.721, 7.158, 19.934], [6.666, 8.833, 10.009], [8.883, 7.642, 14.822], [8.749, 1.153, 22.174], [10.495, 5.288, 21.885], [3.521, 9.717, 16.414], [2.842, 7.133, 15.082], [7.668, 9.844, 9.711], [0.556, 0.183, 11.415], [4.897, 0.012, 16.364], [2.668, 2.28, 15.032], [6.13, 4.569, 16.645], [6.169, 8.315, 15.327], [5.227, 6.598, 20.017], [1.045, 4.415, 16.751], [5.501, 2.488, 15.332], [8.919, 0.576, 12.923], [5.427, 3.882, 19.498], [8.772, 5.441, 16.847], [1.873, 9.018, 15.247], [8.936, 0.41, 16.522]]}, "run_times": ["melt and quench of 2 cells with the learned potential PET-MAD, 64 runs (160 atoms): 2,158 to 6,108 s each on 4 vCPUs (AMD EPYC, Intel Xeon).", "r²SCAN relaxation, 128 runs (160 atoms): 242 to 1,417 s each on 16 vCPUs (AMD EPYC, Intel Xeon).", "HSE06 single point, 4 runs (160 atoms): 644 to 973 s each on 16 vCPUs (AMD EPYC, Intel Xeon)."]}